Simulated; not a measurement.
{"reaction": "[Mn(H₂O)₆]²⁺ + C₃H₄N₂ ⇌ [Mn(C₃H₄N₂)(H₂O)₅]²⁺ + H₂O", "what": "Binding of C₃H₄N₂, to give Mn(II) with 1 × imidazole, at a net charge of +2", "ligand": {"name": "imidazole", "as_a_neutral_molecule": "C₃H₄N₂", "SMILES_without_its_movable_protons,_and_with_its_donors_numbered": "c1c[n-:1]c[n:2]1"}, "about": "An equilibrium in water at 25 °C and infinite dilution, of the sort that decides what wet etches, cleans and polishes dissolve and keep in solution. A complex here has one central atom, and is given in its lowest form found, with whatever number of bound waters that has. Ions and ligands are crossed to fill series, so many of these species would really precipitate, polymerise or react further, or form too slowly to be seen, and none of that is considered.", "series": ["Binding of C₃H₄N₂, to give M(II) with 1 × imidazole, at a net charge of +2", "Binding of L, with a charge of 0, to give Mn(II) with 1 × L, at a net charge of +2", "Binding of C₃H₄N₂, to give Mn(II) with n × imidazole, at a net charge of +2"], "method": {"solvent": "There are two models of the water, both inside a continuum. The fuller one gives each solute 12 explicit outer waters, beyond any that are bound to its centre. The other has no outer waters. The continuum has no hydrogen bonds, and hydrates small or highly charged ions too weakly, so without outer waters a reaction that neutralises charge is often too favourable by many powers of ten.", "structures": "The learned potential OrbMol-v2, with a cheap continuum and corrections from DFT, searched the number of bound waters, the donors, the protons' places, the shape and the conformation. The lowest forms were then relaxed in B3LYP-D4 by PySCF, in C-PCM water with SMD's radii, with def2-SVP on H to F, def2-TZVP on heavier atoms (less the main groups' f functions), and diffuse functions on N, chalcogens and halogens. They were ranked by their free energy in ωB97M-V, the main method, less 8 kJ/mol for each bound water, which is our estimate of its gain from outer waters. The lowest was given outer waters, as were any close second and any likely form with one or two more bound waters, which may last only among outer ones. The lowest of those was then taken, by that method and the potential's vibrations, or by DFT's own where those were in doubt. It's used in every method. The model with no outer waters uses the form from which that cluster was begun, which needn't be its own lowest. Except under its clusters, a species is described below as it is with no outer waters.", "outer_waters": "The learned potential searched about 250 arrangements of the outer waters on that form, and B3LYP-D4 relaxed the whole of the likeliest cluster in which the solute keeps its protons and ligands. Its vibrations are from one-sided differences of DFT's forces, less the potential's estimate of their anharmonic error. A solute X has the chemical potential of X(H₂O)₁₂, less that of (H₂O)₁₂ at a twelfth of the liquid's concentration. One minimum so stands for the liquid's many arrangements. Bound waters may come off as it relaxes, which leaves more than 12 outer ones, and those further ones are subtracted at water's own chemical potential. The solute's conformation isn't searched again among the waters, so it may keep an inner hydrogen bond that they would really open. A free ligand, or an ion with only water's ligands, usually has the mean of two or three independent searches. Any CCSD(T) value with outer waters is ωB97M-V's, plus what CCSD(T) changes in the reaction without them, in which each proton is for this counted as H₃O⁺ less H₂O. There is none if a species has another form among the waters.", "free_energies": "All methods share the terms for nuclear motion: a rigid rotor with B3LYP-D4's unscaled harmonic vibrations, from differences of its forces, with Grimme's free-rotor entropy for modes under about 100 cm⁻¹. Small imaginary wavenumbers, which waters' nearly free turns often give, count as real. The terms include the spin's multiplicity and the symmetry number, which for a complex and its clusters is that of its donors on the nearest ideal polyhedron, halved if it's chiral and its ligand isn't. A linear complex has the whole molecule's, if that is larger. Other forms, conformers and orbital degeneracy aren't counted. Solutes are at 1 mol/L, and water is the pure liquid.", "energies": "Final energies are single points by PySCF, in the def2-TZVPD basis with density fitting, in SMD's continuum of water at 25 °C, with SMD18's radii for Br and I and at least 2 Å for each metal. Elements past Kr have def2's scalar-relativistic core potentials, and there is no other relativity, no spin–orbit coupling and no counterpoise correction. The second continuum is C-PCM, with 1.2 times the van der Waals radii (1.32 Å for H, and at least 2.4 Å for metals) and no surface tensions. The values in a vacuum are on the same structures. There most ions with two or more negative charges don't bind their last electrons, which only the basis holds in. Open shells are unrestricted. Several fillings of the centre's open shell were tried where its levels lie close.", "water": "With outer waters, a water molecule's chemical potential is the step from (H₂O)₁₂ to (H₂O)₁₃, by the means of about 16 searches of each. Without them, it's that of one molecule in the continuum, at 55.34 mol/L.", "properties": "Charges, spins and Wiberg's bond orders are of ωB97M-V's orbitals in SMD, in intrinsic atomic orbitals that are built on the free atoms' Hartree–Fock orbitals. The frontier levels are that calculation's too, where the lowest empty one is often a diffuse state, and the dipole is about the centre of mass.", "tests": "Of 464 species that were searched again with twice the starts, 13 came out over 14 kJ/mol lower with outer waters, which is 2.5 powers of ten in a constant, and 13 as much higher. The largest fall was 25 kJ/mol. Of 925 searches of outer waters on ions that had several, 1 ended over 25 kJ/mol above their middle one, or the lower of two. Such a stray is left out, but wouldn't be noticed in a complex with a ligand, which nearly always has only one. In 189 reactions with no outer waters, ωB97M-V/def2-QZVPPD was 2.9 kJ/mol from the main method on average (4.2% of their free energies' mean size). In 189 reactions with no outer waters, ωB97M-V by Psi4 was 0.9 kJ/mol from the main method on average (1.3% of their free energies' mean size).", "runs": "The runs below include those on rival forms, whose warnings needn't apply to the forms that are used."}, "results": [{"model": "with 12 outer waters", "equation": "[Mn(H₂O)₆]²⁺ + C₃H₄N₂ ⇌ [Mn(C₃H₄N₂)(H₂O)₅]²⁺ + H₂O", "known_error": "Against 553 binding constants that were measured, or follow from measured constants, ωB97M-V's values with 12 outer waters were 2.5 powers of ten off on average (50% of their mean size), with a mean error of +1.8. The other methods' average misses were: PBE0-D3(BJ) 3.3, r²SCAN-D4 2.9, CCSD(T) 2.5 (on 131). Between like-charged cases that differ only in the ion or the ligand, the 2741 changes were off by 67% of their measured mean size, and 92% of the 1754 of a power of ten or more had the right sign. Within one oxidation state, the 2708 changes were off by 67% of their measured mean size, and 92% of the 1736 of a power of ten or more had the right sign. The check of ωB97M-V, whose marks were 2 powers of ten, 50% and 85%, was missed. For the 270 with a ligand that we class, like this one, as binding by one donor, the mean error was +0.3, with a standard deviation of 1.9. For the 78 with this case's charges, the mean error was +2.4, with a standard deviation of 1.8. For the 22 with this ion, the mean error was +1.9, with a standard deviation of 3.3. For the 24 with this ligand, the mean error was +1.0, with a standard deviation of 1.2.", "scatter": "Independent searches of one solute's outer waters scatter by about 6 kJ/mol, which here is a standard deviation of about 1.4 in the value.", "log₁₀ K of binding": {"ωB97M-V": 2.0, "PBE0-D3(BJ)": 2.2, "r²SCAN-D4": 2.0}, "agreement": "The 3 methods agree in sign, and span 0.2, or 10% of ωB97M-V's value. They share the structures and the model of the water, whose errors aren't in that spread."}, {"model": "with no outer waters", "equation": "[Mn(H₂O)₆]²⁺ + C₃H₄N₂ ⇌ [Mn(C₃H₄N₂)(H₂O)₅]²⁺ + H₂O", "known_error": "Against 553 binding constants that were measured, or follow from measured constants, ωB97M-V's values with no outer waters were 9.3 powers of ten off on average (185% of their mean size), with a mean error of +9.3. The other methods' average misses were: PBE0-D3(BJ) 10.0, r²SCAN-D4 10.1, LC-ωPBE-D3(BJ) 10.4, CCSD(T) 9.1 (on 188). Between like-charged cases that differ only in the ion or the ligand, the 2741 changes were off by 121% of their measured mean size, and 93% of the 1754 of a power of ten or more had the right sign. Within one oxidation state, the 2708 changes were off by 120% of their measured mean size, and 93% of the 1736 of a power of ten or more had the right sign. The check of ωB97M-V, whose marks were 2 powers of ten, 50% and 85%, was missed. For the 270 with a ligand that we class, like this one, as binding by one donor, the mean error was +6.9, with a standard deviation of 5.1. For the 78 with this case's charges, the mean error was +4.3, with a standard deviation of 3.5. For the 22 with this ion, the mean error was +7.7, with a standard deviation of 5.3. For the 24 with this ligand, the mean error was +1.2, with a standard deviation of 1.1.", "log₁₀ K of binding": {"ωB97M-V": 1.9, "PBE0-D3(BJ)": 2.4, "r²SCAN-D4": 1.8, "LC-ωPBE-D3(BJ)": 2.9}, "agreement": "The 4 methods agree in sign, and span 1.1, or 58% of ωB97M-V's value. They share the structures and the model of the water, whose errors aren't in that spread.", "in_another_continuum": {"ωB97M-V in C-PCM": 4.5}}], "free_energy's_parts_kJ_per_mol": {"ωB97M-V energy in a vacuum": -134.4, "ωB97M-V SMD solvation": 106.6, "B3LYP-D4 nuclear motion, with spin and symmetry": 16.9, "total with no outer waters": -10.9, "ωB97M-V change to the model with outer waters": -0.4, "total with 12 outer waters": -11.3}, "species": [{"species": "[Mn(H₂O)₆]²⁺", "spin": "sextet", "spins_tried": ["sextet"], "ωB97M-V_⟨S²⟩": 8.752, "coordination_number": 6, "shape": "octahedral", "bonds_to_the_centre": [{"donor": "H₂O", "B3LYP-D4_lengths_Å": [2.21, 2.212, 2.213, 2.213, 2.215, 2.215], "ωB97M-V_bond_orders": [0.15, 0.15, 0.15, 0.15, 0.15, 0.15]}], "ωB97M-V_charges_e": {"Mn": 1.48, "H₂O, on average": 0.09}, "ωB97M-V_spin_on_the_centre": 4.81, "most_positive_proton": {"on": "O", "ωB97M-V_charge_e": 0.435, "B3LYP-D4_bond_length_Å": 0.971}, "ωB97M-V_levels_eV": {"highest filled": -10.016, "lowest empty": 0.285}, "ωB97M-V_dipole_D": 3.4, "ωB97M-V_SMD_solvation_energy_kJ_per_mol": -900.8, "B3LYP-D4_zero_point_energy_kJ_per_mol": 376.2, "symmetry_number": 24, "searched": {"relaxations by the learned potential": 264, "constitutions ranked by DFT": 10, "forms that DFT began to relax": 6}, "other_forms": [{"form": "[Mn(H₂O)₇]²⁺", "spin": "sextet", "shape": "capped trigonal prismatic", "donors": {"H₂O": 7}, "free_energy_above_it_with_no_outer_waters_kJ_per_mol": {"ωB97M-V": 15.7, "PBE0-D3(BJ)": 20.6, "r²SCAN-D4": 13.2, "LC-ωPBE-D3(BJ)": 22.6}}, {"form": "[Mn(H₂O)₅]²⁺", "spin": "sextet", "shape": "trigonal bipyramidal", "donors": {"H₂O": 5}, "free_energy_above_it_with_no_outer_waters_kJ_per_mol": {"ωB97M-V": 18.7, "PBE0-D3(BJ)": 15.2, "r²SCAN-D4": 19.7, "LC-ωPBE-D3(BJ)": 13.6}}], "forms_compared_with_outer_waters": {"about": "Each is from its own search, and as DFT left it. Their free energies are by ωB97M-V and the learned potential's vibrations, and are unsure by about 10 kJ/mol. ", "forms": [{"form": "[Mn(H₂O)₆]²⁺", "spin": "sextet", "shape": "octahedral", "donors": {"H₂O": 6}, "free_energy_kJ_per_mol": 0}, {"form": "[Mn(H₂O)₇]²⁺", "spin": "sextet", "shape": "capped trigonal prismatic", "donors": {"H₂O": 7}, "free_energy_kJ_per_mol": 14}]}, "its_clusters_with_outer_waters": [{"hydrogen_bonds_given_to_the_outer_waters": 12, "hydrogen_bonds_taken_from_them": 3, "ωB97M-V_charge_on_them_e": 0.6, "B3LYP-D4_bonds_to_the_centre_Å": {"H₂O": [2.188, 2.193, 2.224, 2.242, 2.256, 2.274]}, "ωB97M-V_chemical_potential_less_that_with_no_outer_waters_kJ_per_mol": -12.7}, {"hydrogen_bonds_given_to_the_outer_waters": 12, "hydrogen_bonds_taken_from_them": 4, "ωB97M-V_charge_on_them_e": 0.56, "B3LYP-D4_bonds_to_the_centre_Å": {"H₂O": [2.191, 2.219, 2.229, 2.239, 2.254, 2.256]}, "ωB97M-V_chemical_potential_less_that_with_no_outer_waters_kJ_per_mol": -19.8}]}, {"species": "C₃H₄N₂", "spin": "singlet", "the_ligands'_movable_protons_are_on": {"ring N": 1}, "most_positive_proton": {"on": "N", "ωB97M-V_charge_e": 0.364, "B3LYP-D4_bond_length_Å": 1.018}, "ωB97M-V_most_negative_donor's_charge_e": -0.49, "ωB97M-V_levels_eV": {"highest filled": -8.855, "lowest empty": 1.302}, "ωB97M-V_dipole_D": 5.42, "ωB97M-V_SMD_solvation_energy_kJ_per_mol": -39.2, "B3LYP-D4_zero_point_energy_kJ_per_mol": 186.9, "symmetry_number": 1, "searched": {"relaxations by the learned potential": 132, "constitutions ranked by DFT": 1, "forms that DFT began to relax": 1}, "its_clusters_with_outer_waters": [{"hydrogen_bonds_given_to_the_outer_waters": 1, "hydrogen_bonds_taken_from_them": 1, "ωB97M-V_charge_on_them_e": -0.06, "ωB97M-V_chemical_potential_less_that_with_no_outer_waters_kJ_per_mol": 12.3}, {"hydrogen_bonds_given_to_the_outer_waters": 1, "hydrogen_bonds_taken_from_them": 2, "ωB97M-V_charge_on_them_e": -0.07, "ωB97M-V_chemical_potential_less_that_with_no_outer_waters_kJ_per_mol": 14.3}, {"hydrogen_bonds_given_to_the_outer_waters": 1, "hydrogen_bonds_taken_from_them": 2, "ωB97M-V_charge_on_them_e": -0.08, "ωB97M-V_chemical_potential_less_that_with_no_outer_waters_kJ_per_mol": 11.4}]}, {"species": "[Mn(C₃H₄N₂)(H₂O)₅]²⁺", "spin": "sextet", "spins_tried": ["sextet"], "ωB97M-V_⟨S²⟩": 8.752, "coordination_number": 6, "shape": "octahedral", "opposite_each_other": ["H₂O and H₂O", "H₂O and H₂O", "H₂O and ring N of C₃H₄N₂"], "bonds_to_the_centre": [{"donor": "ring N of C₃H₄N₂", "B3LYP-D4_lengths_Å": [2.171], "ωB97M-V_bond_orders": [0.22]}, {"donor": "H₂O", "B3LYP-D4_lengths_Å": [2.231, 2.231, 2.232, 2.238, 2.242], "ωB97M-V_bond_orders": [0.14, 0.14, 0.14, 0.14, 0.14]}], "ωB97M-V_charges_e": {"Mn": 1.46, "C₃H₄N₂": 0.13, "H₂O, on average": 0.08}, "ωB97M-V_spin_on_the_centre": 4.81, "the_ligands'_movable_protons_are_on": {"ring N": 1}, "most_positive_proton": {"on": "O", "ωB97M-V_charge_e": 0.433, "B3LYP-D4_bond_length_Å": 0.971}, "ωB97M-V_levels_eV": {"highest filled": -9.298, "lowest empty": 0.359}, "ωB97M-V_dipole_D": 9.45, "ωB97M-V_SMD_solvation_energy_kJ_per_mol": -802.6, "B3LYP-D4_zero_point_energy_kJ_per_mol": 505.6, "symmetry_number": 4, "searched": {"relaxations by the learned potential": 528, "constitutions ranked by DFT": 27, "forms that DFT began to relax": 12}, "other_forms": [{"form": "[Mn(C₃H₄N₂)(H₂O)₆]²⁺", "spin": "sextet", "shape": "pentagonal bipyramidal", "donors": {"ring N of C₃H₄N₂": 1, "H₂O": 6}, "the_ligands'_movable_protons_are_on": {"ring N": 1}, "free_energy_above_it_with_no_outer_waters_kJ_per_mol": {"ωB97M-V": 14.5, "PBE0-D3(BJ)": 18.7, "r²SCAN-D4": 12.8, "LC-ωPBE-D3(BJ)": 20.4}}, {"form": "[Mn(C₃H₄N₂)(H₂O)₄]²⁺", "spin": "sextet", "shape": "trigonal bipyramidal", "donors": {"ring N of C₃H₄N₂": 1, "H₂O": 4}, "the_ligands'_movable_protons_are_on": {"ring N": 1}, "free_energy_above_it_with_no_outer_waters_kJ_per_mol": {"ωB97M-V": 10.8, "PBE0-D3(BJ)": 6.8, "r²SCAN-D4": 10.4, "LC-ωPBE-D3(BJ)": 5.0}}], "B3LYP-D4_harmonic_wavenumbers_cm⁻¹": "14 40 56 71 78 79 85 92 97 104 106 112 116 122 136 139 159 187 224 257 279 284 298 317 321 326 334 343 474 480 482 484 494 620 659 694 767 862 894 932 955 1073 1099 1137 1194 1278 1369 1455 1532 1574 1575 1576 1576 1576 1577 3271 3282 3291 3596 3752 3754 3755 3755 3757 3830 3831 3832 3833 3834", "B3LYP-D4_atoms_Å": "Mn 0.000 0.000 0.000; C -0.449 -0.730 -3.082; C -0.906 -0.202 -4.263; N -1.294 1.087 -3.967; C -1.073 1.309 -2.655; N -0.559 0.224 -2.086; H -0.052 -1.722 -2.884; H -0.988 -0.616 -5.264; H -1.292 2.251 -2.158; O -2.038 -0.715 0.560; O -0.567 2.097 0.538; O 0.535 -0.248 2.163; O 2.099 0.630 -0.418; O 0.632 -2.130 -0.220; H -1.683 1.762 -4.623; H -2.779 -0.395 0.020; H -2.322 -0.607 1.482; H -1.266 2.199 1.204; H 0.150 2.685 0.826; H 1.239 -0.881 2.376; H 0.749 0.556 2.664; H 2.626 0.980 0.318; H 2.225 1.256 -1.149; H 0.173 -2.782 0.333; H 1.577 -2.323 -0.117", "forms_compared_with_outer_waters": {"about": "Each is from its own search, and as DFT left it. Their free energies are by ωB97M-V and the learned potential's vibrations, and are unsure by about 10 kJ/mol. ", "forms": [{"form": "[Mn(C₃H₄N₂)(H₂O)₅]²⁺", "spin": "sextet", "shape": "octahedral", "donors": {"ring N of C₃H₄N₂": 1, "H₂O": 5}, "the_ligands'_movable_protons_are_on": {"ring N": 1}, "free_energy_kJ_per_mol": 0}, {"form": "[Mn(C₃H₄N₂)(H₂O)₆]²⁺", "spin": "sextet", "shape": "pentagonal bipyramidal", "donors": {"ring N of C₃H₄N₂": 1, "H₂O": 6}, "the_ligands'_movable_protons_are_on": {"ring N": 1}, "free_energy_kJ_per_mol": 35}]}, "its_clusters_with_outer_waters": [{"hydrogen_bonds_given_to_the_outer_waters": 9, "hydrogen_bonds_taken_from_them": 3, "ωB97M-V_charge_on_them_e": 0.45, "B3LYP-D4_bonds_to_the_centre_Å": {"ring N of C₃H₄N₂": [2.195], "H₂O": [2.19, 2.237, 2.246, 2.26, 2.289]}, "ωB97M-V_chemical_potential_less_that_with_no_outer_waters_kJ_per_mol": -13.0}], "the_first_cluster's_B3LYP-D4_atoms_Å": "Mn 0.000 0.000 0.000; C -1.150 -0.480 -2.948; C -1.866 0.128 -3.949; N -1.991 1.445 -3.564; C -1.371 1.603 -2.376; N -0.847 0.452 -1.973; H -0.838 -1.518 -2.863; H -2.286 -0.246 -4.878; H -1.329 2.548 -1.841; O -1.926 -1.201 0.302; O -0.613 2.054 0.672; O 0.229 -0.320 2.202; O 2.042 0.898 -0.360; O 0.928 -1.881 -0.630; H -2.469 2.179 -4.084; H -2.665 -0.815 -0.235; H -2.218 -1.072 1.227; H -1.578 2.076 0.881; H -0.142 2.282 1.502; H 0.743 -1.082 2.574; H 0.569 0.499 2.633; H 2.552 1.196 0.439; H 2.038 1.651 -0.971; H 0.465 -2.715 -0.406; H 1.897 -1.984 -0.472; O -3.277 1.798 1.157; H -3.892 2.532 1.303; H -3.640 1.275 0.401; O -4.437 -2.177 2.670; H -3.992 -3.027 2.531; H -3.707 -1.527 2.799; O 0.830 -4.618 1.963; H 0.415 -5.261 2.557; H 0.121 -4.356 1.328; O 1.649 -2.384 3.216; H 1.526 -2.508 4.169; H 1.358 -3.236 2.788; O -5.901 -1.475 0.444; H -5.383 -1.765 1.238; H -6.137 -2.294 -0.016; O -2.490 -0.213 2.933; H -1.512 -0.232 2.844; H -2.783 0.580 2.431; O 3.939 -1.199 2.376; H 4.713 -1.499 2.877; H 3.159 -1.680 2.754; O 3.431 1.434 1.903; H 3.690 0.512 2.158; H 4.252 1.946 1.858; O 1.038 2.175 2.931; H 1.986 2.051 2.682; H 1.029 2.560 3.820; O 3.613 -1.535 -0.362; H 3.821 -1.486 0.599; H 3.320 -0.628 -0.577; O -4.048 0.039 -0.794; H -4.805 -0.512 -0.460; H -4.192 0.185 -1.741; O -0.980 -3.747 0.095; H -1.425 -4.301 -0.563; H -1.491 -2.902 0.145"}], "run_times": ["a search by a learned potential (OrbMol-v2, with a cheap continuum), with single points by B3LYP-D4 in C-PCM water in PySCF, 4 runs (3 to 28 atoms): 18 to 713 s each on 8 vCPUs (AMD EPYC).", "relaxation of the likeliest forms by B3LYP-D4 in C-PCM water, in PySCF, 2 runs (19 to 22 atoms): 229 to 803 s each on 8 vCPUs (AMD EPYC).", "a search by a learned potential (OrbMol-v2, with a cheap continuum), with single points and forces by B3LYP-D4 in C-PCM water in PySCF, 3 runs (22 to 28 atoms): 303 to 865 s each on 8 vCPUs (AMD EPYC).", "relaxation of the likeliest forms by B3LYP-D4 in C-PCM water, in PySCF, 2 runs (3 to 9 atoms): 17 to 33 s each on 4 vCPUs (AMD EPYC).", "vibrations by B3LYP-D4 in C-PCM water, in PySCF, 2 runs (3 to 9 atoms): 5 to 77 s each on 4 vCPUs (AMD EPYC).", "def2-TZVPD single points in PySCF, in four functionals in SMD water, and in ωB97M-V also in C-PCM and a vacuum, 12 runs (3 to 28 atoms): 11 to 1,510 s each on 4 vCPUs (AMD EPYC, Intel Xeon).", "vibrations by B3LYP-D4 in C-PCM water, in PySCF, 6 runs (16 to 28 atoms): 174 to 1,254 s each on 16 vCPUs (AMD EPYC, Intel Xeon).", "a search of outer waters by a learned potential (OrbMol-v2, with a cheap continuum), 9 runs (45 to 64 atoms): 606 to 1,579 s each on 32 vCPUs (AMD EPYC, Intel Xeon).", "relaxation with outer waters by B3LYP-D4 in C-PCM water, in PySCF, 7 runs (45 to 58 atoms): 362 to 1,452 s each on 16 vCPUs (AMD EPYC, Intel Xeon).", "def2-TZVPD single points in PySCF, in three functionals in SMD water, 5 runs (45 to 55 atoms): 519 to 1,376 s each on 16 vCPUs (AMD EPYC, Intel Xeon).", "def2-TZVPD single points in PySCF, in three functionals in SMD water, 4 runs (58 to 64 atoms): 956 to 1,265 s each on 32 vCPUs (AMD EPYC, Intel Xeon).", "vibrations with outer waters by B3LYP-D4 in C-PCM water, in PySCF, 14 runs (45 to 61 atoms): 1,220 to 2,972 s each on 32 vCPUs (AMD EPYC, Intel Xeon).", "relaxation of the likeliest forms by B3LYP-D4 in C-PCM water, in PySCF, 2 runs (25 to 28 atoms): 704 to 1,364 s each on 16 vCPUs (AMD EPYC).", "relaxation with outer waters by B3LYP-D4 in C-PCM water, in PySCF, 2 runs (61 to 64 atoms): 1,069 to 1,187 s each on 32 vCPUs (AMD EPYC)."]}